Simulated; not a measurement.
{"formula": "SrHo2O4", "space_group": "Pnma", "property": "relaxed structure and formation energy", "method": {"name": "r²SCAN", "program": "our DFT code", "known_error": "On compounds of trivalent lanthanides with 4f in the core in our tests, it missed measured volumes by 1.5% and five formation enthalpies by 0.1 eV per atom on average. Its competing phases and elements may have used one too. Put on one zero, their energies agreed within 0.13 meV per atom in nine of ten, but about one magnetic run in fifty ended in another state."}, "notes": ["A learned potential took the relaxation's first steps, and DFT finished it. No distortion of lower symmetry was looked for, except any that an order of spins or orbitals brings, so the crystal may be unstable against one.", "The hull is built from a list of measured and predicted phases of these elements, in the same method. Most of those were relaxed by a learned potential and then loosely by DFT, which in a few left the potential's cell as it was.", "A label such as Ho1 counts that element's sites, in the structure's order.", "Our list of phases has no other structure of this formula, so none was compared.", "Ho is calculated as trivalent, with its 4f electrons held in the core, so their moment and levels are left out. Its PAW file is pslibrary's, regenerated with an added f projector that was set by agreement with VASP.", "The gap in r²SCAN is usually too narrow, but the 4f levels that are left out, above all Pr's and Tb's, can really lie inside a wide gap, and make the real one narrower still."], "structure": {"cell": {"a": 10.026, "b": 3.387, "c": 11.854}, "sites": [["Sr", "4c", 0.2474, 0.25, 0.1499], ["Ho", "4c", 0.0768, 0.25, 0.3881], ["Ho", "4c", 0.0771, 0.25, 0.8898], ["O", "4c", 0.0743, 0.25, 0.5773], ["O", "4c", 0.2887, 0.25, 0.8264], ["O", "4c", 0.3751, 0.25, 0.5198], ["O", "4c", 0.4847, 0.25, 0.2835]], "relaxed_in": "r²SCAN", "before_relaxation": {"source": "a calculated one from the Materials Project", "space_group": "Pnma", "cell": {"a": 10.029, "b": 3.389, "c": 11.856}, "sites": [["Sr", "4c", 0.2476, 0.25, 0.1497], ["Ho", "4c", 0.0771, 0.25, 0.3882], ["Ho", "4c", 0.0768, 0.25, 0.8895], ["O", "4c", 0.0741, 0.25, 0.5771], ["O", "4c", 0.2883, 0.25, 0.8265], ["O", "4c", 0.3751, 0.25, 0.5196], ["O", "4c", 0.4852, 0.25, 0.2835]]}}, "values": {"formation_energy_eV_per_atom": -3.676, "energy_above_hull_meV_per_atom": 0, "band_gap_eV": 4.28, "gap_is_direct": true, "least_direct_gap_eV": 4.28, "density_g_per_cm3": 7.95, "volume_Å3_per_atom": 14.38, "magnetic_order_without_4f_moments": "none", "dimensions_of_bonding": 3, "is_polar": false, "nearest_neighbours_Å": {"Ho–O": 2.2, "Sr–O": 2.6}, "neighbours": {"Sr": "8 O at 2.60 to 2.86 Å", "Ho1 and Ho2": "6 O at 2.20 to 2.34 Å [HoO₆ octahedron, angles 79 to 109°]", "O1 and O2": "3 Ho at 2.24 to 2.31 Å and 2 Sr at 2.61 to 2.72 Å", "O3": "3 Ho (1 at 2.29 and 2 at 2.34 Å) and 2 Sr at 2.60 Å", "O4": "3 Ho (2 at 2.20 and 1 at 2.23 Å) and 2 Sr at 2.75 and 2.86 Å"}, "shortest_distances_of_other_pairs_Å": {"Sr–Ho": 3.3, "Sr–Sr": 3.39, "Ho–Ho": 3.39}, "lowest_mixture_of_other_formulas": [{"formula": "Ho2O3", "space_group": "Ia-3", "share_of_atoms": 0.714, "formation_energy_eV_per_atom": -3.938, "structure_is_from": "the Materials Project"}, {"formula": "SrO", "space_group": "Fm-3m", "share_of_atoms": 0.286, "formation_energy_eV_per_atom": -2.976, "structure_is_from": "the Materials Project"}], "energy_above_that_mixture_meV_per_atom": -13}, "measured": ["The measured Néel temperature is 0.62 K, by magnetic susceptibility, on a single crystal (Hayes et al., arXiv:1109.2094, 2011). The calculation holds the 4f electrons of Ho in the core, and so leaves out their moments."], "notes_on_the_results": {"notes": ["The formation energy is relative to fcc Sr (ferromagnetic in r²SCAN, unlike the real metal; the moments lower it by about 8 meV per atom), hcp Ho (with weak ferromagnetic 5d moments in r²SCAN; another order or stacking of that metal may lie slightly lower) and O₂ molecules.", "The relaxed crystal is itself among the listed phases, one from the Materials Project, and the Materials Project or the COD lists a sample in its space group.", "Formation energies here have false steps from one lanthanide to the next. In our tests against measurement, and relative to La₂O₃, the sesquioxides in plain r²SCAN are bound too weakly by 0.4 eV for each Pr, 0.25 for Nd and 0.1 for Sm, and too strongly for Tb to Tm. The steps are smaller in alloys. The energy above the hull mostly cancels these steps. These calculations overstate the lanthanides' contraction. In our r²SCAN tests against measured cells, insulators' volumes were typically 2% too large with Pr or Nd and 1 to 2% too small with Dy to Tm, against 0.5% too large with Y, La or Lu.", "No moments survive from a start with parallel spins.", "The band gap is direct, at Γ."]}, "run_times": {"relaxation_and_ground_state": ["The learned potential PET-OMat, first guess at the structure, which DFT may not use (28 atoms): 10 s on 4 vCPUs (AMD EPYC).", "Our DFT code, r²SCAN single point (28 atoms, 24 k-points, spin-polarised): 31 s on 4 vCPUs (AMD EPYC).", "Our DFT code, r²SCAN single point (28 atoms, 96 k-points): 9 s on 16 vCPUs (AMD EPYC).", "Our DFT code, r²SCAN relaxation (28 atoms, 24 k-points, 5 steps): 8 s on 16 vCPUs (AMD EPYC).", "Our DFT code, r²SCAN single point with band energies (28 atoms, 24 k-points, bands at 66 k-points): 13 s on 16 vCPUs (AMD EPYC).", "Our DFT code, r²SCAN single point with band energies (28 atoms, 24 k-points, bands at 4 k-points): 14 s on 4 vCPUs (AMD EPYC).", "Together these used 12 vCPU-minutes."]}}